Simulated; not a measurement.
{"formula": "CuInTeS", "space_group": "I2_12_12_1", "property": "effective masses", "method": {"name": "r²SCAN+rVV10 without spin–orbit coupling or phonons, as the bare bands' conductivity masses, averaged over each edge's carriers at 300 K", "program": "The DFT code and BoltzTraP2 26.3.1"}, "notes": ["A carrier's mass is the harmonic mean over directions.", "The distance to the next band is the least at one k-point, among the states within 0.1 eV of the edge.", "A density-of-states mass gives the effective density of states at 300 K, and can lie under the conductivity mass where a band isn't parabolic.", "Spin–orbit coupling on its heavy atoms can change the masses markedly.", "The remaining notes are on the crystal's structure and ground state.", "The ground state's two gaps alone don't show whether spin–orbit coupling has inverted the bands.", "r²SCAN+rVV10 puts Cu's and Ag's filled d levels too high, so such a compound's gap is typically 0.6 to 1.1 eV too narrow, and can close."], "caution": "Some of these results are doubtful; see the notes after them.", "values": {"electron_mass_mₑ": 0.071, "electron_masses_by_direction_mₑ": {"along a": 0.067, "along b": 0.07, "along c": 0.075}, "electron_density_of_states_mass_mₑ": 0.058, "effective_density_of_conduction_states_at_300_K_per_cm3": 3.5e+17, "conduction_bottom_at": "Γ", "distance_to_the_next_conduction_band_eV": 1.36, "hole_mass_mₑ": 0.68, "hole_masses_by_direction_mₑ": {"along b": 0.63, "along a": 0.66, "along c": 0.78}, "hole_density_of_states_mass_mₑ": 1.0, "effective_density_of_valence_states_at_300_K_per_cm3": 2.6e+19, "valence_top_at": "Γ", "distance_to_the_next_valence_band_eV": 0.01}, "structure": {"cell": {"a": 5.834, "b": 5.889, "c": 11.711}, "sites": [["Cu", "4c", 0, 0.25, 0.1512], ["In", "4c", 0, 0.25, 0.6344], ["Te", "4b", 0.25, 0.4557, 0], ["S", "4a", 0.2295, 0, 0.25]], "relaxed_in": "r²SCAN+rVV10", "starting_structure": "a calculated one, made by putting other elements into a structure from the Materials Project or the Crystallography Open Database and relaxing it with the learned potential PET-OMat"}, "ground_state": {"method": "r²SCAN+rVV10", "program": "dft", "energy_above_hull_meV_per_atom": 47, "magnetic_order": "none"}, "notes_on_the_results": {"notes": ["The gap of these bands, 0.21 eV, is well under HSE06's with spin–orbit coupling, 0.68, so a light band's mass is probably too light."], "on_the_method": {"known_error": "These bands' gap is far from HSE06's, which our tests don't cover, and a light band's mass can then be off by a factor of two or more."}}, "run_times": {"this_property": ["r²SCAN+rVV10 single point with band energies (8 atoms, 128 k-points, bands at 48 k-points): 22 s on 4 vCPUs (AMD EPYC).", "r²SCAN+rVV10 single point with band energies, 5 runs (8 atoms, 128 k-points): from 16 s (bands at 259 k-points) to 21 s (bands at 257 k-points) on 16 vCPUs (AMD EPYC), summing to 86 s.", "BoltzTraP2, band interpolation and Boltzmann transport (8 atoms, 4 bands, 756 irreducible k-points): 24 s on 4 vCPUs (AMD EPYC).", "Together these used 26 vCPU-minutes."]}}